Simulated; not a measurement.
{"formula": "Au5Zn6Ga", "space_group": "Cmmm", "property": "optical response and colour of a metal", "method": {"name": "r²SCAN", "program": "dft", "known_error": "In our tests on 21 metals, its reflectance near 633 nm missed the measured one by 4 percentage points in the median, but by 19 to 28 in copper, TiN and AuAl₂, and in an earlier test by 38 in VN."}, "notes": ["The spectrum is that of independent particles, without local fields or spin–orbit coupling. The free electrons' damping isn't calculated, but taken as 0.1 eV. The transitions between bands are smeared by 0.1 eV, and their lifetimes, which would smooth peaks and dips, are left out.", "A reflectance is a flat surface's at normal incidence, and the colour is that of its mirror reflection in daylight. They and ε are means over polarisations. The film is free-standing and has that mean ε, and the sunlight is AM1.5G. The sphere is far smaller than the wavelength, and a value for a range is a mean over photon energy.", "r²SCAN puts the filled d bands of Au too high, so any transitions from them begin too low, in a true metal by some tenths of an eV.", "The lowest plasmon is taken as the first energy at which ε₁ rises through zero with an ε₂ under 2, or under 5 if that zero is sharp. The strongest peak of energy loss can lie far higher. Over 8 eV ε₁ often grazes zero, so the plasmon can be many eV wide, and another zero could have counted. Its energy hasn't been tested against measurement."], "structure": {"cell": {"a": 4.646, "b": 13.713, "c": 5.906}, "sites": [["Au", "2a", 0, 0, 0], ["Au", "4i", 0, 0.3362, 0], ["Au", "4j", 0, 0.3361, 0.5], ["Zn", "4l", 0, 0.5, 0.2488], ["Zn", "8n", 0, 0.1694, 0.2486], ["Ga", "2d", 0, 0, 0.5]], "relaxed_in": "r²SCAN", "starting_structure": "a calculated one from the Alexandria database"}, "values": {"unscreened_plasma_energy_of_free_electrons_eV": 7.54, "least_unscreened_plasma_energy_over_polarisations_eV": 7.2, "polarisation_of_plasmon_and_onset": "none, as they are those of the mean ε", "lowest_plasmon_eV": 11.71, "interband_onset_eV": null, "reflectance_percent": {"450 nm": 74, "550 nm": 75, "633 nm": 76, "650 nm": 76}, "permittivity_at_633_nm": {"ε1": -20, "ε2": 20}, "interband_ε2": {"0.5 eV": 143, "0.75 eV": 74, "1 eV": 41, "1.25 eV": 25, "1.5 eV": 20, "2 eV": 19, "3 eV": 9.1, "5 eV": 3.4}, "plasmonic_quality_−ε1/ε2_at_633_nm": 1.0, "colour_CIELAB": {"L*": 90, "a*": -1, "b*": 1, "C*": 1}, "sunlight_absorbed_by_an_opaque_piece_percent": 18, "daylight_through_a_10_nm_film_percent": 19, "width_of_hyperbolic_range_eV": 0.0, "absorption_of_a_small_sphere_in_water_um2_per_um3": {"400 to 700 nm": 10, "700 to 1350 nm": 2.1}, "mean_interband_ε2_from_800_to_2500_nm": 54}, "ground_state": {"method": "r²SCAN", "program": "dft", "energy_above_hull_meV_per_atom": 63, "magnetic_order": "none"}, "notes_on_the_results": {"notes": ["The free electrons' plasma energy is 7.54 eV (7.8 along a, 7.2 along b and 7.6 along c). With the transitions between bands, the lowest plasmon lies at 11.71 eV, where the mean ε₁ rises through zero and ε₂, with the free electrons' part, is 1.7.", "The mean ε₂ of the transitions between bands is already over 1 at 0.3 eV, the lowest energy that is looked at, so no onset is given. A clear window, in which it stays under 1 just above the plasmon, is looked for only where the plasmon lies under 5 eV.", "At 633 nm, by axis, ε is −23 + 18i along a, −23 + 20i along b and −14 + 22i along c. Depending on the polarisation, it reflects 79% along a, 78% along b and 69% along c, a contrast of 10 points.", "Between 0.5 and 5 eV, a small sphere of it in water absorbs with its most prominent peak at 4.96 eV, where its cross-section for each volume is 144 μm² per μm³ and ε is −2.6 + 3.3i. The sphere's plasmon needs ε₁ near −3.5 and a small ε₂."]}, "run_times": {"this_property": ["r²SCAN single point with independent-particle optics (12 atoms, 320 k-points, 80-point k-mesh for the optics, 149 bands, k·p interpolation between the k-points): 69 s on 4 vCPUs (AMD EPYC)."]}}